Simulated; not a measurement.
{"formula": "La2PdIn8", "space_group": "P4/mmm", "property": "Bader charges", "method": {"name": "r²SCAN, with Bader's analysis of the density", "program": "our DFT code", "known_error": "In our tests on over 100 crystals, our DFT code's and VASP's mean charges of an element differed by 0.01 e in the median, and by about 0.3 e at most, in perchlorates, where our DFT code's match a calculation with all the electrons."}, "notes": ["Sites are numbered by element in the order of the structure's list, and are given only where an element's atoms differ by 0.05 e or more.", "A Bader charge is not an oxidation state: in a salt it's usually smaller, and in an alloy it also counts how the atoms share the space.", "Our own script averages the atoms' charges, and gives any maximum of the density on a bond between two like atoms of a non-metal or metalloid to those atoms.", "Electrons between the atoms, as in an electride, count as an atom's unless the density has a maximum there."], "structure": {"cell": {"a": 4.763, "c": 12.377}, "sites": [["La", "2g", 0, 0, 0.3079], ["Pd", "1a", 0, 0, 0], ["In", "2e", 0, 0.5, 0.5], ["In", "2h", 0.5, 0.5, 0.3043], ["In", "4i", 0, 0.5, 0.1208]], "relaxed_in": "r²SCAN", "starting_structure": "a calculated one, made by putting other elements into a structure from the Materials Project or the Crystallography Open Database and relaxing it with the learned potential PET-OMat"}, "values": {"mean_charges_e": {"La": 1.24, "Pd": -0.88, "In": -0.2}, "charges_of_unlike_sites_e": {"In1": -0.4, "In2": -0.41, "In3": 0.01}, "mean_basin_volumes_Å3": {"La": 23.4, "Pd": 21.9, "In": 26.5}}, "ground_state": {"method": "r²SCAN", "program": "our DFT code", "energy_above_hull_meV_per_atom": 0, "magnetic_order": "none"}, "run_times": {"this_property": ["Our DFT code, r²SCAN single point with Bader charges (11 atoms, 324 k-points): 29 s on 4 vCPUs (AMD EPYC)."]}}